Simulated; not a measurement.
{"formula": "ZnS", "space_group": "P3m1", "property": "Seebeck coefficient against doping and temperature", "of": {"carriers": "electrons"}, "method": {"name": "Boltzmann equation at a constant relaxation time, on r²SCAN's bands with spin–orbit coupling", "program": "The DFT code and BoltzTraP2 26.3.1", "known_error": "In our only tests with gaps over 1 eV in r²SCAN, on three oxides and TiCoSb, whose gaps reach 2.2 eV, it fell short of all 14 measured coefficients, typically by a third. Our checks add no k-points between the lines that a note describes, so a value can occasionally be off by several times what they show, above all where many bands cross near an edge, as in a supercell."}, "notes": ["Each mass is that of one parabolic band with as many electrons and the same conductivity or Seebeck coefficient.", "The values without an axis are for grains of all orientations side by side.", "While one sign of carrier conducts, the coefficient depends on how the relaxation time changes with energy, and not on its length. The second set of values has scattering in proportion to the density of states, which in doped crystals missed measurements by more, nearly always falling short, and sometimes had the wrong sign.", "The highest power factor is sought among the dopings of 10¹⁷ to 10²¹ per cm³ that give the coefficient the carriers' own sign, and leave the Fermi level within 0.5 eV of the gap.", "Doping only moves the Fermi level in the static crystal's bands, which is crude at 10²¹ per cm³. Phonon drag and polarons are left out, and whether the crystal can be so doped or so heated isn't calculated.", "The remaining notes are on the crystal's structure and ground state.", "The gap in r²SCAN is typically 20 to 30% too narrow, by our tests."], "values": {"net_doping_per_cm3": [1e+18, 1e+19, 1e+20, 1e+21], "seebeck_coefficient_microvolt_per_K": {"300 K": [-282, -110, -30, null], "600 K": [-374, -190, -60, null], "900 K": [-432, -241, -87, null]}, "seebeck_coefficient_with_scattering_by_density_of_states_microvolt_per_K": {"300 K": [-239, -77, -13, null], "600 K": [-324, -142, -28, null], "900 K": [-376, -187, -44, null]}, "seebeck_coefficient_by_axis_microvolt_per_K": {"a": {"300 K": [-289, -116, -31, null], "600 K": [-377, -190, -61, null], "900 K": [-432, -240, -89, null]}, "c": {"300 K": [-266, -94, null, null], "600 K": [-367, -189, null, null], "900 K": [-432, -244, null, null]}}, "conductivity_over_relaxation_time_1e18_per_ohm_m_s": {"300 K": [0.13, 1.2, 10, null], "600 K": [0.12, 1.1, 9.8, null], "900 K": [0.11, 1.1, 9.5, null]}, "conductivity_over_relaxation_time_by_axis_1e18_per_ohm_m_s": {"a": {"300 K": [0.13, 1.3, 11, null], "600 K": [0.13, 1.2, 10, null], "900 K": [0.12, 1.2, 10, null]}, "c": {"300 K": [0.12, 0.94, null, null], "600 K": [0.098, 0.9, null, null], "900 K": [0.091, 0.89, null, null]}}, "fermi_level_above_the_conduction_band_bottom_eV": {"300 K": [-0.02, 0.07, 0.34, null], "600 K": [-0.1, 0.05, 0.34, null], "900 K": [-0.2, 0.0, 0.32, null]}, "conductivity_mass_in_electron_masses": {"300 K": [0.22, 0.24, 0.28, null], "600 K": [0.24, 0.25, 0.29, null], "900 K": [0.26, 0.26, 0.3, null]}, "seebeck_mass_in_electron_masses": {"300 K": [0.19, 0.19, 0.21, null], "600 K": [0.2, 0.2, 0.22, null], "900 K": [0.21, 0.21, 0.22, null]}, "highest_power_factor_over_relaxation_time_1e10_W_per_m_K2_s": {"300 K": 1.5, "600 K": 4.6, "900 K": 8.2}, "doping_at_that_power_factor_per_cm3": {"300 K": 5e+18, "600 K": 3e+19, "900 K": 4e+19}, "seebeck_coefficient_at_that_power_factor_microvolt_per_K": {"300 K": -150, "600 K": -116, "900 K": -136}, "gap_of_these_bands_eV": 2.71}, "structure": {"cell": {"a": 3.809, "c": 43.622}, "sites": [["Zn", "1a", 0, 0, 0], ["Zn", "1a", 0, 0, 0.143], ["Zn", "1a", 0, 0, 0.2861], ["Zn", "1a", 0, 0, 0.5003], ["Zn", "1a", 0, 0, 0.7144], ["Zn", "1b", "1/3", "2/3", 0.0714], ["Zn", "1b", "1/3", "2/3", 0.2145], ["Zn", "1b", "1/3", "2/3", 0.3575], ["Zn", "1b", "1/3", "2/3", 0.6431], ["Zn", "1b", "1/3", "2/3", 0.8572], ["Zn", "1c", "2/3", "1/3", 0.4289], ["Zn", "1c", "2/3", "1/3", 0.5718], ["Zn", "1c", "2/3", "1/3", 0.7858], ["Zn", "1c", "2/3", "1/3", 0.9287], ["S", "1a", 0, 0, 0.0535], ["S", "1a", 0, 0, 0.1966], ["S", "1a", 0, 0, 0.3397], ["S", "1a", 0, 0, 0.5539], ["S", "1a", 0, 0, 0.7679], ["S", "1b", "1/3", "2/3", 0.125], ["S", "1b", "1/3", "2/3", 0.2681], ["S", "1b", "1/3", "2/3", 0.411], ["S", "1b", "1/3", "2/3", 0.6966], ["S", "1b", "1/3", "2/3", 0.9108], ["S", "1c", "2/3", "1/3", 0.4823], ["S", "1c", "2/3", "1/3", 0.6253], ["S", "1c", "2/3", "1/3", 0.8393], ["S", "1c", "2/3", "1/3", 0.9822]], "relaxed_in": "r²SCAN", "starting_structure": "a calculated one from the Materials Project"}, "ground_state": {"method": "r²SCAN", "program": "dft", "energy_above_hull_meV_per_atom": 0, "magnetic_order": "none"}, "notes_on_the_results": {"notes": ["The bands have a gap of 2.71 eV, against a gap of 2.73 eV without spin–orbit coupling.", "The sums count the calculated bands' states within 1.2 eV of the band edges, with BoltzTraP2's limit on the Fermi function's argument (fd._FD_XMAX) set to 60. For the second set, our script finds the mean squared velocity at each energy in bins of 0.005 meV, on up to eight randomly shifted k-meshes.", "BoltzTraP2 interpolated the bands from 228 k-points that symmetry leaves distinct, and misses further points near the edges by about 2 meV. The crystal's lattice planes lie up to 43.6 Å apart, so each k-point near a band edge was put on a line of 16 across the zone, at right angles to those planes. As a check, the sums were repeated with lines of half as many, and with a Fourier series that is smoother from one line to the next, each time with other random shifts. That changes the given tables of Seebeck coefficients and conductivities by 4% or less, with a coefficient's size taken as at least 86 μV/K and at most 500. Any that it changes by over 5%, or doesn't give, is null, as is an axis's coefficient wherever its conductivity is. So is any mass or power factor that rests on one, or itself changes by over 10%, or whose best doping isn't settled.", "A Seebeck coefficient is also null where the Fermi level would lie over 0.5 eV beyond the gap, which wasn't calculated."]}, "run_times": {"this_property": ["r²SCAN+SOC single point with band energies, 4 runs (28 atoms, 36 k-points): from 26 s (bands at 15 k-points) to 79 s (bands at 14 k-points) on 16 vCPUs, summing to 3.1 min.", "r²SCAN+SOC single point with band energies, 2 runs (28 atoms, 36 k-points, bands at 94 k-points): 2.5 to 2.8 min each on 16 vCPUs (Intel Xeon).", "BoltzTraP2, band interpolation and Boltzmann transport, 3 runs (28 atoms, 84 bands): from 2.2 min (120 irreducible k-points) to 13 min (228 irreducible k-points) on 4 vCPUs (AMD EPYC), summing to 21 min.", "Together these used 3.6 vCPU-hours."]}}